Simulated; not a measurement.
{"formula": "LaMg3Pt", "space_group": "P2_1/m", "property": "electric field gradients and quadrupole couplings", "method": {"name": "r²SCAN", "program": "dft", "known_error": "These runs use's own PAW data, which differ from the ground state's."}, "notes": ["The gradients are for atoms at rest. Vzz is the tensor's principal value of largest size. A coupling is the size of eQVzz/h, for the isotope's tabulated quadrupole moment Q (Stone, IAEA, INDC(NDS)-0833, 2021). A site's number counts its element's sites in the structure's order.", "Spin–orbit coupling is left out, which can move the gradients at and beside Pt. In our tests it moved some heavy elements' by next to nothing, and Bi's in Bi₂Se₃ by over half.", "We haven't compared a gradient at Pt with measurement, so the known error doesn't cover it."], "caution": "Some of these results are doubtful; see the notes after them.", "values": {"sites": {"La": {"Vzz_1e21_V_per_m2": 7.42, "asymmetry": 0.23, "isotope": "139La", "quadrupole_coupling_size_MHz": 37.0, "highest_NQR_line_MHz": 7.88}, "Mg1": {"Vzz_1e21_V_per_m2": -1.53, "asymmetry": 0.13, "isotope": "25Mg", "quadrupole_coupling_size_MHz": 7.34, "highest_NQR_line_MHz": 2.19}, "Mg2": {"Vzz_1e21_V_per_m2": 0.75, "asymmetry": 0.81, "isotope": "25Mg", "quadrupole_coupling_size_MHz": 3.62, "highest_NQR_line_MHz": 0.987}, "Pt": {"Vzz_1e21_V_per_m2": 27.7, "asymmetry": 0.71, "Vzz_axis": "at 72° to its shortest bond (to Mg)"}}}, "structure": {"cell": {"a": 5.671, "b": 6.007, "c": 7.449, "beta": 110.41}, "sites": [["La", "2e", 0.09, 0.25, 0.3852], ["Mg", "2e", 0.0409, 0.25, 0.8869], ["Mg", "4f", 0.4801, 0.5047, 0.2023], ["Pt", "2e", 0.6749, 0.25, 0.53]], "relaxed_in": "r²SCAN", "starting_structure": "a calculated one from the Alexandria database"}, "ground_state": {"method": "r²SCAN", "program": "dft", "energy_above_hull_meV_per_atom": 56, "magnetic_order": "none"}, "notes_on_the_results": {"notes": ["By Löwdin's projections in the DFT code, Pt's d orbitals hold 9.21 electrons, and dxy + dx²−y² − (dxz + dyz)/2 − dz² is +0.07, with z along the axis of Vzz. These counts move charge from anions to cations, so they compare only between sites with like neighbours, and to about 0.03 electron. A positive imbalance makes Vzz more positive, but uneven p orbitals, which aren't counted, often outweigh it.", "The gradient at Pt is what is left of large parts that cancel.", "At La, Mg1 and Mg2, a coarser mesh of k-points may change the gradient by up to a quarter, or by 0.04 × 10²¹ V/m² where it is small.", "Where the asymmetry is near 1, Vzz's sign and axis say little."]}, "run_times": {"this_property": ["r²SCAN single point with electric field gradients (10 atoms, 1,728 k-points): 94 s on 16 vCPUs (Intel Xeon).", "r²SCAN single point with electric field gradients on a coarser k-mesh as a check (10 atoms, 756 k-points): 72 s on 4 vCPUs (Intel Xeon).", "r²SCAN single point (10 atoms, 392 k-points): 20 s on 16 vCPUs (AMD EPYC).", "Together these used 35 vCPU-minutes."]}}